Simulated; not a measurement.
{"formula": "Nb2MoIr", "space_group": "P4/mmm", "property": "plasma frequency and Fermi velocity", "method": {"name": "r²SCAN", "program": "The DFT code and BoltzTraP2 26.3.1", "known_error": "In our tests on 28 metals, its plasma frequencies missed the measured ones by 13% in the median and were mostly too high, most of all in the magnets Fe and FeSn, at 1.7 and 2.6 times the measured."}, "notes": ["BoltzTraP2 interpolated the bands from 671 irreducible k-points. The sums over the Fermi surface are at 300 K, without spin–orbit coupling. The plasma frequency is Drude's, unscreened. All electrons are taken to have one mean free path λ, which isn't calculated. Correlations that make electrons heavier are left out."], "structure": {"cell": {"a": 3.233, "c": 6.288}, "sites": [["Nb", "2g", 0, 0, 0.246], ["Mo", "1c", 0.5, 0.5, 0], ["Ir", "1d", 0.5, 0.5, 0.5]], "relaxed_in": "r²SCAN", "starting_structure": "a calculated one from the Alexandria database"}, "values": {"plasma_frequency_eV": 5.08, "rms_fermi_velocity_1e5_m_per_s": 4.7, "resistivity_times_mean_free_path_1e-16_ohm_m2": 9.68, "lowest_plasma_frequency_eV": 5.02, "highest_plasma_frequency_eV": 5.12, "resistivity_times_mean_free_path_along_best_axis_1e-16_ohm_m2": 9.52, "resistivity_times_mean_free_path_along_worst_axis_1e-16_ohm_m2": 10.0}, "ground_state": {"method": "r²SCAN", "program": "dft", "energy_above_hull_meV_per_atom": 67, "magnetic_order": "none"}, "notes_on_the_results": {"notes": ["The plasma frequency is 5.12 eV in the ab plane and 5.02 along c, with a root mean square of 5.08. On their own k-mesh, these sums have 0.73 states per eV and atom at the Fermi level.", "The resistivity times λ is 9.52 × 10⁻¹⁶ Ω m² in the ab plane and 10.0 along c, with a harmonic mean of 9.68.", "The remaining notes are on the crystal's structure and ground state.", "Another structure of this formula, one built by analogy with a form of Ta₂MoIr, in space group Fm-3m, lies 10 meV per atom below the crystal."]}, "run_times": {"this_property": ["r²SCAN single point with band energies, 5 runs (4 atoms, 648 k-points): from 7 s (bands at 108 k-points) to 16 s (bands at 671 k-points) on 4 vCPUs, summing to 50 s.", "BoltzTraP2, band interpolation and Boltzmann transport, 3 runs (4 atoms, 5 bands): from 4 s (108 irreducible k-points) to 6 s (671 irreducible k-points) on 4 vCPUs (AMD EPYC), summing to 15 s.", "Together these used 4.3 vCPU-minutes."]}}